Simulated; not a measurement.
{"formula": "K2ClF6", "space_group": "C2/m", "property": "orbital make-up of the electronic states", "method": {"name": "r²SCAN, with Löwdin's projections of the states", "program": "our DFT code", "known_error": "In our tests on 61 crystals, our DFT code and VASP agreed within 0.05 eV on a centre and 1 point on a share nine times in ten, but another choice of orbitals often changes a share by 10 to 60% of itself, and typically moves a centre by 0.1 eV, or by 0.3 for an early metal's d and 0.7 for a metal's p."}, "notes": ["Our DFT code projects the states on free atoms' orbitals, made orthogonal by Löwdin's method, and our own script averages over energy, so counts and shares are approximate.", "A shell's centre is the mean energy of the middle 80% of its filled states, over all its element's atoms, and its marks are the means around their 10% and 90% points. Its count includes its share of the bonds, so a formally empty shell has one too.", "What a shell has below the lowest energy that is counted, as in the 2s bands of N, O and F, is left out, so its count can be short.", "Energies are from the valence-band top, and states are counted down to −12 eV, or −17 for K 3p. A shell may have gaps between its marks, so its centre is a mean and needn't be a level. Weight in a distant band can pull a mark far out, and the centre too.", "The shares of the highest filled and the lowest empty state are means over any states that are degenerate with them. Those within 0.3 eV can differ, since a flatter band nearby can outweigh that state.", "The rest of the states lies in shells that aren't named, such as most elements' outer s, or in no orbital, as between the atoms. Most metals' empty p shells aren't projected on, so their neighbours' counts and shares take in part of that weight.", "The remaining notes are on the crystal's structure and ground state.", "r²SCAN can choose the wrong magnetic order, or give one to a crystal that really has none."], "caution": "The crystal's structure or ground state is in some doubt; see the notes after the results.", "structure": {"cell": {"a": 10.779, "b": 5.425, "c": 4.609, "beta": 89.8}, "sites": [["K", "4i", 0.3224, 0, 0.7284], ["Cl", "2a", 0, 0, 0], ["F", "4i", 0.1954, 0, 0.2316], ["F", "8j", 0.0655, 0.2356, 0.7761]], "relaxed_in": "r²SCAN", "starting_structure": "a calculated one from the Alexandria database"}, "values": {"filled_shells": {"K 3p": {"electrons_per_atom": 6.0, "centre_eV": -10.2, "lower_mark_eV": -10.3, "upper_mark_eV": -10.1}, "Cl 3p": {"electrons_per_atom": 3.1, "centre_eV": -6.25, "lower_mark_eV": -7.8, "upper_mark_eV": -0.7}, "F 2p": {"electrons_per_atom": 5.5, "centre_eV": -2.44, "lower_mark_eV": -5.5, "upper_mark_eV": -0.8}}, "shares_within_0.3_eV_of_the_valence_band_top_percent": {"F 2p": 76, "Cl 3p": 20, "the rest": 4}, "shares_within_0.3_eV_of_the_conduction_band_bottom_percent": {"F 2p": 65, "Cl 3p": 34, "the rest": 2}, "shares_of_the_highest_filled_state_percent": {"F 2p": 64, "Cl 3p": 35, "the rest": 1}, "shares_of_the_lowest_empty_state_percent": {"F 2p": 65, "Cl 3p": 33, "the rest": 2}}, "ground_state": {"method": "r²SCAN", "program": "our DFT code", "energy_above_hull_meV_per_atom": 38, "magnetic_order": "antiferromagnetic"}, "notes_on_the_results": {"notes": ["The highest energy at which K 3p holds most of the states is −10.05 eV, and the next band begins 2.15 eV above that.", "The remaining notes are on the crystal's structure and ground state.", "Where a spin is spread over several atoms, as here, the gap in r²SCAN was typically about half of HSE06's in our tests."]}, "run_times": {"this_property": ["Our DFT code, r²SCAN single point with density of states (18 atoms, 90 k-points, 720-point k-mesh for the density of states, spin-polarised): 83 s on 16 vCPUs (Intel Xeon)."]}}